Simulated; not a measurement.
{"formula": "CsAgPmCl5", "space_group": "C2/c", "property": "relaxed structure and formation energy", "method": {"name": "r²SCAN+rVV10", "program": "our DFT code"}, "notes": ["A learned potential took the relaxation's first steps, and DFT finished it. No distortion of lower symmetry was looked for, except any that an order of spins or orbitals brings, so the crystal may be unstable against one.", "The hull is built from a list of measured and predicted phases of these elements, in the same method. Most of those were relaxed by a learned potential and then loosely by DFT, which in a few left the potential's cell as it was.", "The density takes Pm's mass number as 145.", "A label such as Cl1 counts that element's sites, in the structure's order.", "The formation energy is relative to bcc Cs, fcc Ag, double hcp Pm and Cl₂ molecules.", "Our list of phases has no other structure of this formula, so none was compared.", "Pm is calculated as trivalent, with its 4f electrons held in the core, so their moment and levels are left out. Its PAW file is pslibrary's, regenerated with an added f projector that was set by agreement with VASP.", "Holding 4f in the core leaves false steps in formation energy from one lanthanide to the next. The energy above the hull mostly cancels these steps. A frozen 4f shell overstates the lanthanides' contraction. In our r²SCAN tests against measured cells, insulators' volumes were typically 2% too large with Pr or Nd and 1 to 2% too small with Dy to Tm, against 0.5% too large with Y, La or Lu.", "Promethium has no stable isotope, so this crystal is radioactive.", "r²SCAN+rVV10 puts Cu's and Ag's filled d levels too high, so such a compound's gap is typically 1 to 2 eV too narrow, and can close."], "values": {"formation_energy_eV_per_atom": -2.082, "energy_above_hull_meV_per_atom": 71, "band_gap_eV": 3.66, "gap_is_direct": true, "least_direct_gap_eV": 3.66, "density_g_per_cm3": 3.6, "volume_Å3_per_atom": 32.41, "magnetic_order_without_4f_moments": "none", "dimensions_of_bonding": 3, "is_polar": false, "nearest_neighbours_Å": {"Ag–Cl": 2.59, "Pm–Cl": 2.7, "Cs–Cl": 3.39}, "neighbours": {"Cs": "9 Cl at 3.39 to 3.91 Å", "Ag": "4 Cl at 2.59 Å [AgCl₄, with angles of 94, 104, 119 and 124°]", "Pm": "6 Cl (2 at 2.70, 2 at 2.71 and 2 at 2.72 Å) [PmCl₆ octahedron, angles 85 to 95°]", "Cl1": "2 Pm at 2.71 Å (138° apart) and 1 Cs at 3.41 Å", "Cl2": "1 Ag at 2.59 Å, 1 Pm at 2.70 Å and 2 Cs at 3.39 and 3.83 Å", "Cl3": "1 Ag at 2.59 Å, 1 Pm at 2.72 Å and 2 Cs at 3.47 and 3.91 Å"}, "shortest_distances_of_other_pairs_Å": {"Cs–Ag": 3.97}, "lowest_mixture_of_other_formulas": [{"formula": "Cs2AgPmCl6", "space_group": "Fm-3m", "share_of_atoms": 0.417, "formation_energy_eV_per_atom": -2.207, "structure_is_by_analogy": true}, {"formula": "CsPm2Cl7", "space_group": "Pnma", "share_of_atoms": 0.417, "formation_energy_eV_per_atom": -2.693, "structure_is_by_analogy": true}, {"formula": "AgCl", "space_group": "Fm-3m", "share_of_atoms": 0.167, "formation_energy_eV_per_atom": -0.673, "structure_is_from": "the Materials Project"}], "energy_above_that_mixture_meV_per_atom": 71}, "structure": {"cell": {"a": 8.626, "b": 12.42, "c": 10.103, "beta": 106.6}, "sites": [["Cs", "4e", 0, 0.3531, 0.25], ["Ag", "4e", 0, 0.6727, 0.25], ["Pm", "4a", 0, 0, 0], ["Cl", "4e", 0, 0.0788, 0.25], ["Cl", "8f", 0.104, 0.1988, 0.5929], ["Cl", "8f", 0.1885, 0.4331, 0.955]], "relaxed_in": "r²SCAN+rVV10", "before_relaxation": {"source": "a calculated one from the Alexandria database", "space_group": "C2/c", "cell": {"a": 9.178, "b": 12.825, "c": 10.453, "beta": 111.02}, "sites": [["Cs", "4e", 0, 0.3407, 0.25], ["Ag", "4e", 0, 0.6871, 0.25], ["Pm", "4a", 0, 0, 0], ["Cl", "4e", 0, 0.0657, 0.25], ["Cl", "8f", 0.0954, 0.1968, 0.5902], ["Cl", "8f", 0.197, 0.4393, 0.9293]]}}, "notes_on_the_results": {"notes": ["Through its 4 Cl, Ag shares corners with 4 Pm. Through its 6 Cl, Pm shares corners with 4 Ag and 2 Pm (Pm–Cl–Pm 138°). That count leaves out Cs.", "No moments survive from a start with parallel spins.", "The band gap is direct, at Γ."], "on_the_method": {"known_error": "On compounds with a large volume per atom in our tests, it missed measured formation enthalpies by 0.06 eV per atom and volumes by 1.7% on average. Its competing phases and elements may have used any of our builds. Put on one zero, their energies agreed within 0.13 meV per atom in nine of ten, but about one magnetic run in fifty ended in another state."}}, "run_times": {"relaxation_and_ground_state": ["The learned potential PET-OMat, first guess at the structure, which DFT may not use (16 atoms): 8 s on 4 vCPUs (Intel Xeon).", "Our DFT code, r²SCAN+rVV10 single point, 2 runs (16 atoms): 7 s (3×3×3 k-mesh, spin-polarised) and 7 s (84 k-points) on 16 vCPUs (AMD EPYC).", "Our DFT code, r²SCAN+rVV10 relaxation, 2 runs (16 atoms): 6 s (18 k-points, 2 steps) and 11 s (3×3×3 k-mesh, 9 steps) on 16 vCPUs (AMD EPYC).", "Our DFT code, r²SCAN+rVV10 single point with band energies (16 atoms, 18 k-points, bands at 55 k-points): 9 s on 16 vCPUs (AMD EPYC).", "Our DFT code, r²SCAN+rVV10 single point with band energies (16 atoms, 18 k-points, bands at 5 k-points): 8 s on 4 vCPUs (AMD EPYC).", "Together these used 12 vCPU-minutes."]}}